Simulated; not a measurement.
{"formula": "Ta4CoC2", "space_group": "Cmcm", "property": "electric field gradients and quadrupole couplings", "method": {"name": "r²SCAN", "program": "dft", "known_error": "In our tests on 74 crystals, none a known magnet or with a U, 83 quadrupole couplings lay typically 10% from the measured ones, but small ones can be far off, and in four salts with nearly degenerate d orbitals Fe's Mössbauer splittings were mostly 1.6 to 3 times too large."}, "notes": ["The gradients are for atoms at rest. Vzz is the tensor's principal value of largest size. A coupling is the size of eQVzz/h, for the isotope's tabulated quadrupole moment Q (Stone, IAEA, INDC(NDS)-0833, 2021). A site's number counts its element's sites in the structure's order.", "Spin–orbit coupling is left out, which can move the gradients at and beside Ta. In our tests it moved some heavy elements' by next to nothing, and Bi's in Bi₂Se₃ by over half.", "The remaining notes are on the crystal's structure and ground state.", "r²SCAN puts the magnetic metals Cr, Fe and Co too low in energy beside many of their compounds, so one that has been made can seem unstable, most of all where that element is among its competing phases.", "r²SCAN can give a metal moments that are too large, or that the real one lacks, and can choose the wrong order."], "caution": "Some of these results are doubtful; see the notes after them.", "values": {"sites": {"Ta1": {"Vzz_1e21_V_per_m2": 19.1, "asymmetry": 0.26, "isotope": "181Ta", "quadrupole_coupling_size_MHz": 1467, "highest_NQR_line_MHz": 312}, "Ta2": {"Vzz_1e21_V_per_m2": -13.1, "asymmetry": 0.37, "isotope": "181Ta", "quadrupole_coupling_size_MHz": 1007, "highest_NQR_line_MHz": 213}, "Ta3": {"Vzz_1e21_V_per_m2": -12.1, "asymmetry": 0.46, "isotope": "181Ta", "quadrupole_coupling_size_MHz": 930, "highest_NQR_line_MHz": 195}, "Co": {"Vzz_1e21_V_per_m2": 4.19, "asymmetry": 0.74, "Vzz_axis": "along a", "isotope": "59Co", "quadrupole_coupling_size_MHz": 42.6, "highest_NQR_line_MHz": 8.59}, "C": {"Vzz_1e21_V_per_m2": -0.47, "asymmetry": 0.09}}}, "structure": {"cell": {"a": 3.154, "b": 10.547, "c": 11.117}, "sites": [["Ta", "4a", 0, 0, 0], ["Ta", "4c", 0, 0.428, 0.25], ["Ta", "8f", 0, 0.2695, 0.6114], ["Co", "4c", 0, 0.109, 0.25], ["C", "8f", 0, 0.3642, 0.0622]], "relaxed_in": "r²SCAN", "starting_structure": "a calculated one from the Alexandria database"}, "ground_state": {"method": "r²SCAN", "program": "dft", "energy_above_hull_meV_per_atom": 45, "magnetic_order": "antiferromagnetic"}, "notes_on_the_results": {"notes": ["By Löwdin's projections, Co's d orbitals hold 7.79 electrons, and dxy + dx²−y² − (dxz + dyz)/2 − dz² is +0.06, with z along the axis of Vzz. These counts move charge from anions to cations, so they compare only between sites with like neighbours, and to about 0.03 electron. A positive imbalance makes Vzz more positive, but uneven p orbitals, which aren't counted, often outweigh it.", "At Ta1, Ta2, Ta3 and C, a coarser mesh of k-points may change the gradient by up to a quarter, or by 0.04 × 10²¹ V/m² where it is small.", "The gradients are those of the magnetic state, whose order, uneven filling of the orbitals or slight distortion can give a site a gradient or an asymmetry that the structure's symmetry forbids. Where it makes a site's atoms differ, the largest is given. Vzz runs from −12.1 to −11.2 at Ta3 and from −0.47 to −0.44 at C. An NQR line leaves out the hyperfine field of that order, which would split it."]}, "run_times": {"this_property": ["r²SCAN single point with electric field gradients, 2 runs (56 atoms, spin-polarised): 3.6 min (84 k-points) and 7.5 min (144 k-points) on 16 vCPUs (AMD EPYC).", "r²SCAN single point (56 atoms, 144 k-points, spin-polarised): 14 min on 16 vCPUs (AMD EPYC).", "Together these used 6.7 vCPU-hours."]}}